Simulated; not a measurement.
{"formula": "AgV2S4", "space_group": "C2/m", "property": "Bader charges", "method": {"name": "r²SCAN, with Bader's analysis of the density", "program": "our DFT code", "known_error": "In our tests on over 100 crystals, our DFT code's and VASP's mean charges of an element differed by 0.01 e in the median, and by about 0.3 e at most, in perchlorates, where our DFT code's match a calculation with all the electrons."}, "notes": ["A Bader charge is not an oxidation state: in a salt it's usually smaller, and in an alloy it also counts how the atoms share the space.", "Our own script averages the atoms' charges, and gives any maximum of the density on a bond between two like atoms of a non-metal or metalloid to those atoms.", "Electrons between the atoms, as in an electride, count as an atom's unless the density has a maximum there.", "The remaining notes are on the crystal's structure and ground state.", "Without a U, r²SCAN can turn an insulating sulfide or selenide with moments into a metal, as r²SCAN did GaV₄S₈ in our tests, though most such metals had no gap in HSE06 either.", "r²SCAN can give a metal moments that are too large, or that the real one lacks, and can choose the wrong order."], "caution": "The crystal's structure or ground state is in some doubt; see the notes after the results.", "values": {"mean_charges_e": {"Ag": 0.55, "V": 1.55, "S": -0.91}, "mean_basin_volumes_Å3": {"Ag": 18.0, "V": 9.1, "S": 22.8}}, "structure": {"cell": {"a": 13.853, "b": 3.364, "c": 5.947, "beta": 113.06}, "sites": [["Ag", "2a", 0, 0, 0], ["V", "4i", 0.2516, 0, 0.2834], ["S", "4i", 0.1327, 0, 0.4756], ["S", "4i", 0.3483, 0, 0.0106]], "relaxed_in": "r²SCAN", "starting_structure": "a calculated one from the Open Quantum Materials Database"}, "ground_state": {"method": "r²SCAN", "program": "our DFT code", "energy_above_hull_meV_per_atom": 21, "magnetic_order": "ferromagnetic", "kind_of_order_is_decided_in_this_method": false}, "notes_on_the_results": {"notes": ["The remaining notes are on the crystal's structure and ground state.", "The magnetic order is undecided, since the lowest states are too close to rank with confidence."]}, "run_times": {"this_property": ["Our DFT code, r²SCAN single point with Bader charges (7 atoms, 800 k-points, spin-polarised): 45 s on 16 vCPUs (AMD EPYC)."]}}